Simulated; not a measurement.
{"formula": "MgIrPd2B", "space_group": "P4/mmm", "property": "plasma frequency and Fermi velocity", "method": {"name": "r²SCAN", "program": "The DFT code and BoltzTraP2 26.3.1", "known_error": "In our tests on 28 metals, its plasma frequencies missed the measured ones by 13% in the median and were mostly too high, most of all in the magnets Fe and FeSn, at 1.7 and 2.6 times the measured."}, "notes": ["BoltzTraP2 interpolated the bands from 648 irreducible k-points. The sums over the Fermi surface are at 300 K, without spin–orbit coupling. The plasma frequency is Drude's, unscreened. All electrons are taken to have one mean free path λ, which isn't calculated. Correlations that make electrons heavier are left out."], "values": {"plasma_frequency_eV": 1.5, "rms_fermi_velocity_1e5_m_per_s": 3.48, "resistivity_times_mean_free_path_1e-16_ohm_m2": 88.3, "lowest_plasma_frequency_eV": 1.4, "highest_plasma_frequency_eV": 1.67, "resistivity_times_mean_free_path_along_best_axis_1e-16_ohm_m2": 78.8, "resistivity_times_mean_free_path_along_worst_axis_1e-16_ohm_m2": 94.0}, "structure": {"cell": {"a": 4.161, "c": 4.065}, "sites": [["Mg", "1a", 0, 0, 0], ["Ir", "1c", 0.5, 0.5, 0], ["Pd", "2e", 0, 0.5, 0.5], ["B", "1d", 0.5, 0.5, 0.5]], "relaxed_in": "r²SCAN", "starting_structure": "a calculated one from the Alexandria database"}, "ground_state": {"method": "r²SCAN", "program": "dft", "energy_above_hull_meV_per_atom": 97, "magnetic_order": "none"}, "notes_on_the_results": {"notes": ["The plasma frequency is 1.40 eV in the ab plane and 1.67 along c, with a root mean square of 1.50. On their own k-mesh, these sums have 0.099 states per eV and atom at the Fermi level.", "The resistivity times λ is 94.0 × 10⁻¹⁶ Ω m² in the ab plane and 78.8 along c, with a harmonic mean of 88.3."]}, "run_times": {"this_property": ["r²SCAN single point with band energies, 4 runs (5 atoms, 600 k-points): from 5 s (bands at 112 k-points) to 11 s (bands at 270 k-points) on 4 vCPUs, summing to 30 s.", "r²SCAN single point with band energies (5 atoms, 600 k-points, bands at 648 k-points): 7 s on 16 vCPUs (Intel Xeon).", "BoltzTraP2, band interpolation and Boltzmann transport, 3 runs (5 atoms, 4 bands): from 5 s (112 irreducible k-points) to 7 s (648 irreducible k-points) on 4 vCPUs (Intel Xeon), summing to 19 s.", "Together these used 5.1 vCPU-minutes."]}}